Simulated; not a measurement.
{"formula": "Cd2Sn2SbAs3", "space_group": "C2", "property": "effective masses", "method": {"name": "HSE06 with spin–orbit coupling and without phonons, as the bare bands' conductivity masses, averaged over each edge's carriers at 300 K", "program": "dft"}, "caution": "Some of these results are doubtful; see the notes after them.", "structure": {"cell": {"a": 13.642, "b": 6.202, "c": 6.239, "beta": 116.67}, "sites": [["Cd", "4c", 0.1316, 0, 0.8689], ["Sn", "4c", 0.1278, 0.4765, 0.3875], ["Sb", "2a", 0, 0.7406, 0], ["As", "2b", 0, 0.2362, 0.5], ["As", "4c", 0.2498, 0.7349, 0.7432]], "relaxed_in": "r²SCAN+rVV10", "starting_structure": "a calculated one from the Open Quantum Materials Database"}, "values": {"electron_mass_mₑ": 0.022, "electron_mass_in_the_lightest_direction_mₑ": 0.019, "electron_mass_in_the_heaviest_direction_mₑ": 0.025, "electron_density_of_states_mass_mₑ": 0.016, "effective_density_of_conduction_states_at_300_K_per_cm3": 5e+16, "hole_mass_mₑ": 0.32, "hole_mass_in_the_lightest_direction_mₑ": 0.2, "hole_mass_in_the_heaviest_direction_mₑ": 0.51, "hole_density_of_states_mass_mₑ": 0.25, "effective_density_of_valence_states_at_300_K_per_cm3": 3.2e+18}, "ground_state": {"method": "r²SCAN+rVV10", "program": "dft", "energy_above_hull_meV_per_atom": 11, "magnetic_order": "none"}, "notes_on_the_results": {"notes": ["Electrons at 300 K, from the DFT code's levels in HSE06, with spin–orbit coupling. The sums are on a k-mesh of 1,135,872 points, which is filled where there are carriers. HSE06's levels were found at 242 distinct points, and give a gap of 0.07 eV. The electrons lie in one valley at Γ.", "Over all their valleys, the conductivity mass is 0.019 mₑ at 9° from the normal to the bc plane, 0.023 along b and 0.025 at 9° from c, with a harmonic mean of 0.022. The density-of-states mass is 0.016 mₑ, and so the complexity factor is 0.6, which is that mass over the conductivity mass's harmonic mean in all three directions, both unrounded, to the power 3/2. Among the calculated states within 0.1 eV of the edge, the next band lies at least 1.50 eV higher at the same wavevector.", "By our limits, HSE06 was made self-consistent on a thinned k-mesh here. In our tests such a mesh left light masses up to 7% off where the direct gap was under 0.8 eV.", "The least direct gap is only 0.07 eV. Light masses often go nearly as that gap, and then share HSE06's error in it. Their mean at 300 K can be well above the mass at the edge itself.", "Holes at 300 K, from the DFT code's levels in HSE06, with spin–orbit coupling. The sums are on a k-mesh of 55,488 points, which is filled where there are carriers. HSE06's levels were found at 727 distinct points, and give a gap of 0.08 eV. The holes lie in one valley at Γ.", "Over all their valleys, the conductivity mass is 0.20 mₑ at 2° from a, 0.41 along b and 0.51 at 2° from the normal to the ab plane, with a harmonic mean of 0.32. The density-of-states mass is 0.25 mₑ, and so the complexity factor is 0.7, which is that mass over the conductivity mass's harmonic mean in all three directions, both unrounded, to the power 3/2. Among the calculated states within 0.1 eV of the edge, the next band lies at least 0.03 eV lower at the same wavevector.", "The least direct gap is only 0.09 eV. Light masses often go nearly as that gap, and then share HSE06's error in it. Their mean at 300 K can be well above the mass at the edge itself.", "The remaining notes are on the crystal's structure and ground state.", "The ground state's bands, in r²SCAN+rVV10, touch or overlap only slightly, and that functional can close a real gap."], "on_the_method": {"known_error": "We have no test on so narrow a gap, and in our tests on 15 crystals without moments and with gaps over 1 eV, HSE06's electron masses were typically 10% from the measured ones, while holes' are less sure."}}, "run_times": {"this_property": ["HSE06 single point with band energies, 4 runs (8 atoms, 75 k-points): from 34 s (bands at 5 k-points) to 80 s (bands at 1 k-point) on 16 vCPUs, summing to 3.8 min.", "r²SCAN single point with band energies, 2 runs (8 atoms, 30 k-points, bands at 98 k-points): 27 to 30 s each on 4 vCPUs (AMD EPYC).", "HSE06+SOC single point with band energies, 107 runs (8 atoms, 32 k-points): from 13 min (bands at 1 k-point) to 40 min (bands at 10 k-points) on 16 vCPUs, summing to 36 h.", "Together these used 575 vCPU-hours."]}}